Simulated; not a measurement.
{"formula": "La2Cr3O12", "space_group": "Fddd", "property": "refractive index and optical absorption", "method": {"name": "r²SCAN by independent particles, moved to HSE06's gap, without excitons, local fields, phonons or spin–orbit coupling", "program": "dft", "known_error": "In our tests on 54 crystals with direct gaps over 1.2 eV, it missed the refractive index measured below the gap by 3% on average, while Abbe numbers were about a quarter too high, and absorption near the edge was often only half the measured."}, "notes": ["r²SCAN misplaces the f levels of La, so the transitions from or to them are unreliable.", "The chromate ion also absorbs light below this gap, by an excitation within the ion, so the gap is no edge of absorption. The onsets and the Abbe number are then too high, and the index too low.", "The onsets share the error of HSE06's gap. We have no test on chromates, and in our tests on 35 oxides of other early transition metals with wide gaps, HSE06 lay 1.0 eV above the measured edge of absorption on average.", "The remaining notes are on the crystal's structure and ground state.", "In a chromate or an alkali metal's vanadate, the gap in r²SCAN can be too wide, as four were by 15 to 23% in our tests."], "structure": {"origin_choice": 2, "cell": {"a": 6.494, "b": 10.489, "c": 31.517}, "sites": [["La", "16g", 0.125, 0.125, 0.2961], ["Cr", "8a", 0.125, 0.125, 0.125], ["Cr", "16g", 0.125, 0.125, 0.4613], ["O", "32h", 0.019, 0.2847, 0.3448], ["O", "32h", 0.0243, 0.2881, 0.6823], ["O", "32h", 0.0398, 0.2881, 0.0101]], "relaxed_in": "r²SCAN", "starting_structure": "a guess, made by putting other elements into another crystal's structure, and relaxing or resizing it with learned potentials"}, "values": {"refractive_index_at_long_wavelengths": 2.05, "electronic_permittivity": 4.21, "refractive_index_at_589_nm": 2.13, "refractive_index_at_589_nm_by_polarisation": {"along a": 2.21, "along b": 2.1, "along c": 2.09}, "birefringence_at_long_wavelengths": 0.107, "birefringence_at_589_nm": 0.117, "abbe_number": 17, "onset_of_direct_absorption_at_1_per_μm_eV": 3.67, "onset_above_band_gap_eV": 0.08, "onset_of_direct_absorption_at_10_per_μm_eV": 4.22, "direct_absorption_at_589_nm_per_μm": 0, "efficiency_of_an_ideal_solar_cell_0.5_μm_thick_by_direct_absorption_percent": 0.6}, "ground_state": {"method": "r²SCAN", "program": "dft", "energy_above_hull_meV_per_atom": 0, "magnetic_order": "none"}, "notes_on_the_results": {"notes": ["Every transition is moved up by 1.07 eV, which makes the least direct gap 3.60 eV, as in HSE06. That is also its band gap.", "The transition across r²SCAN's least direct gap, at Γ, is weak: its Kane energy 2|p|²/m is 0.13 eV, as a mean over polarisations (0.00 along a, 0.38 along b and 0.00 along c). That is summed over the 3 transitions within about 0.03 eV of the lowest. The first transition at that point whose mean Kane energy is 1 eV or more lies 0.88 eV higher.", "Some polarisation reaches 1 per μm at 3.64 eV, and at 3.76 eV all of them do, a spread of 0.11 eV. By axis, it is first reached at 3.76 eV along a, 3.64 eV along b and 3.67 eV along c.", "Up to 11 eV, the mean ε₂, smoothed by 0.1 eV, has peaks of 7.9 at 4.7 eV, 4.9 at 7.4 eV, 6.3 at 8.3 eV and 3.5 at 9.4 eV."]}, "run_times": {"this_property": ["HSE06 single point with band energies (34 atoms, 15 k-points, bands at 4 k-points): 33 s on 16 vCPUs (AMD EPYC).", "r²SCAN single point with independent-particle optics (34 atoms, 35 k-points, 324 bands, k·p interpolation between the k-points): 4.0 min on 4 vCPUs (AMD EPYC).", "r²SCAN single point with independent-particle optics (34 atoms, 35 k-points, 1 k-point for the optics, 134 empty bands): 79 s on 4 vCPUs (AMD EPYC).", "Together these used 30 vCPU-minutes."]}}